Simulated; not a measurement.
{"formula": "Nb4Ru5Ir4", "space_group": "I4/m", "property": "electric field gradients and quadrupole couplings", "method": {"name": "r²SCAN", "program": "dft", "known_error": "These runs use's own PAW data, which differ from the ground state's."}, "notes": ["The gradients are for atoms at rest. Vzz is the tensor's principal value of largest size. A coupling is the size of eQVzz/h, for the isotope's tabulated quadrupole moment Q (Stone, IAEA, INDC(NDS)-0833, 2021). A site's number counts its element's sites in the structure's order.", "Spin–orbit coupling is left out, which can move the gradients at and beside Ir. In our tests it moved some heavy elements' by next to nothing, and Bi's in Bi₂Se₃ by over half."], "caution": "Some of these results are doubtful; see the notes after them.", "structure": {"cell": {"a": 10.012, "c": 3.892}, "sites": [["Nb", "8h", 0.1385, 0.2218, 0], ["Ru", "2a", 0, 0, 0], ["Ru", "8h", 0.3082, 0.4646, 0], ["Ir", "8h", 0.0804, 0.6113, 0]], "relaxed_in": "r²SCAN", "starting_structure": "a calculated one from the Alexandria database"}, "values": {"sites": {"Nb": {"Vzz_1e21_V_per_m2": -2.84, "asymmetry": 0.21, "isotope": "93Nb", "quadrupole_coupling_size_MHz": 21.9, "highest_NQR_line_MHz": 3.64}, "Ru1": {"Vzz_1e21_V_per_m2": -3.91, "asymmetry": 0.0, "isotope": "101Ru", "quadrupole_coupling_size_MHz": 43.5, "highest_NQR_line_MHz": 13.1}, "Ru2": {"Vzz_1e21_V_per_m2": 2.87, "asymmetry": 0.86, "isotope": "101Ru", "quadrupole_coupling_size_MHz": 32.0, "highest_NQR_line_MHz": 8.65}, "Ir": {"Vzz_1e21_V_per_m2": -1.33, "asymmetry": 0.48, "Vzz_axis": "at right angles to c", "isotope": "191Ir", "quadrupole_coupling_size_MHz": 26.3, "highest_NQR_line_MHz": 13.6}}}, "ground_state": {"method": "r²SCAN", "program": "dft", "energy_above_hull_meV_per_atom": 89, "magnetic_order": "none"}, "notes_on_the_results": {"notes": ["At Ir, a coarser mesh of k-points changes the gradient by 10%.", "By Löwdin's projections in the DFT code, Ir's d orbitals hold 7.89 electrons, and dxy + dx²−y² − (dxz + dyz)/2 − dz² is +0.01, with z along the axis of Vzz. These counts move charge from anions to cations, so they compare only between sites with like neighbours, and to about 0.03 electron. A positive imbalance makes Vzz more positive, but uneven p orbitals, which aren't counted, often outweigh it.", "The gradient at Ir is less sure than the known error says.", "At Nb, Ru1 and Ru2, a coarser mesh of k-points may change the gradient by up to a quarter, or by 0.04 × 10²¹ V/m² where it is small.", "Where the asymmetry is near 1, Vzz's sign and axis say little."]}, "run_times": {"this_property": ["r²SCAN single point with electric field gradients (13 atoms, 1,029 k-points): 68 s on 4 vCPUs (Intel Xeon).", "r²SCAN single point with electric field gradients on a coarser k-mesh as a check (13 atoms, 648 k-points): 1.7 min on 4 vCPUs (Intel Xeon).", "r²SCAN single point (13 atoms, 648 k-points): 17 s on 16 vCPUs (Intel Xeon).", "Together these used 16 vCPU-minutes."]}}